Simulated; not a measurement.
{"formula": "OsSi2", "space_group": "Cmce", "property": "refractive index and optical absorption", "method": {"name": "r²SCAN by independent particles, moved to HSE06's gap, without excitons, local fields, phonons or spin–orbit coupling", "program": "dft", "known_error": "In our tests on 54 crystals with direct gaps over 1.2 eV, it missed the refractive index measured below the gap by 3% on average, while Abbe numbers were about a quarter too high, and absorption near the edge was often only half the measured."}, "notes": ["If p, d or f levels of Os form a band edge, spin–orbit coupling mixes them, which can brighten a weak or forbidden transition, though not one that parity forbids.", "The onsets share the error of HSE06's gap. In our tests on 13 compounds of Ru, Rh or Os without moments, to which it gave under 2.3 eV, HSE06's gap was always wider than the measured one, by 0.35 eV on average.", "Coordinates of k are in the reciprocal axes of the conventional cell.", "The remaining notes are on the crystal's structure and ground state.", "In an intermetallic compound, boride, carbide or silicide of a transition metal, the gap in r²SCAN can be too wide as well as too narrow."], "caution": "Some of these results are doubtful; see the notes after them.", "structure": {"cell": {"a": 10.17, "b": 8.108, "c": 8.222}, "sites": [["Os", "8d", 0.2155, 0, 0], ["Os", "8f", 0, 0.189, 0.1828], ["Si", "16g", 0.127, 0.0519, 0.7247], ["Si", "16g", 0.1279, 0.2225, 0.4423]], "relaxed_in": "r²SCAN", "starting_structure": "a calculated one from the Materials Project"}, "values": {"refractive_index_at_long_wavelengths": 3.84, "electronic_permittivity": 14.7, "refractive_index_at_589_nm": 4.51, "refractive_index_at_589_nm_by_polarisation": {"along a": 4.46, "along b": 4.55, "along c": 4.51}, "birefringence_at_long_wavelengths": 0.14, "birefringence_at_589_nm": 0.091, "abbe_number": null, "onset_of_direct_absorption_at_1_per_μm_eV": 2.21, "onset_above_band_gap_eV": 0.78, "onset_of_direct_absorption_at_10_per_μm_eV": 2.43, "direct_absorption_at_589_nm_per_μm": 0.24, "efficiency_of_an_ideal_solar_cell_0.5_μm_thick_by_direct_absorption_percent": 12.2}, "ground_state": {"method": "r²SCAN", "program": "dft", "energy_above_hull_meV_per_atom": 0, "magnetic_order": "none"}, "notes_on_the_results": {"notes": ["Every transition is moved up by 0.35 eV, which makes the least direct gap 1.56 eV, as in HSE06. The band gap in HSE06 is 1.43 eV, and without phonons nothing is absorbed between the two.", "The transition across r²SCAN's least direct gap, at the zone-boundary point k = (1, 0, 0), is forbidden or nearly so: its Kane energy 2|p|²/m is under 0.01 eV. The first transition at that point whose mean Kane energy is 1 eV or more lies 0.78 eV higher.", "Direct absorption that is under 1 per μm, but can still matter in a thick piece, begins at the least direct gap of 1.56 eV.", "The polarisations' onsets lie close together: their spread, from where one reaches 1 per μm to where all do, is 0.04 eV.", "Up to 9 eV, the mean ε₂, smoothed, has peaks of 17 at 4.2 eV and 19 at 7.0 eV.", "Light of 589 nm lies above the direct gap, so the index there is the real part of a complex one, which we haven't tested and which can change fast with the wavelength. The mean index rises by 0.7393 from 656 to 486 nm, for an Abbe number of 4.8, which doesn't count, since the crystal absorbs at or near those wavelengths.", "Sunlight (AM1.5G) offers 31.7 mA/cm² above the band gap of 1.43 eV, of which a film 500 nm thick on a mirror, with no reflection at its front, absorbs 12.0 by direct transitions. With only the radiative loss of a perfect absorber with that gap, a film's efficiency would be 12.2%.", "Spin–orbit coupling, which is left out, narrows the least direct gap by 0.06 eV, and may move the onsets by as much."]}, "run_times": {"this_property": ["HSE06 single point with band energies (24 atoms, 48 k-points, bands at 6 k-points): 52 s on 16 vCPUs (AMD EPYC).", "r²SCAN single point with independent-particle optics, 2 runs (24 atoms, 60 k-points): 29 s (1 k-point for the optics, 71 empty bands) and 9.8 min (113 empty bands) on 4 vCPUs (AMD EPYC).", "Together these used 55 vCPU-minutes."]}}